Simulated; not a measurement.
{"formula": "Ba6Te2Se3S", "space_group": "C2/m", "property": "Seebeck coefficient against doping and temperature", "of": {"carriers": "holes"}, "method": {"name": "Boltzmann equation at a constant relaxation time, on r²SCAN's bands with spin–orbit coupling and without rVV10", "program": "The DFT code and BoltzTraP2 26.3.1", "known_error": "In our only tests with gaps over 1 eV in r²SCAN, on three oxides and TiCoSb, whose gaps reach 2.2 eV, it fell short of all 14 measured coefficients, typically by a third. Our checks add no k-points between the lines that a note describes, so a value can occasionally be off by several times what they show, above all where many bands cross near an edge, as in a supercell."}, "notes": ["Each mass is that of one parabolic band with as many holes and the same conductivity or Seebeck coefficient.", "The values without an axis are for grains of all orientations side by side. In so low a symmetry the axes are the conductivity's principal ones, which are found anew at each doping and temperature.", "While one sign of carrier conducts, the coefficient depends on how the relaxation time changes with energy, and not on its length. The second set of values has scattering in proportion to the density of states, which in doped crystals missed measurements by more, nearly always falling short, and sometimes had the wrong sign.", "Doping only moves the Fermi level in the static crystal's bands, which is crude at 10²¹ per cm³. Phonon drag and polarons are left out, and whether the crystal can be so doped or so heated isn't calculated.", "The remaining notes are on the crystal's structure and ground state.", "The gap in r²SCAN+rVV10 is typically 20 to 30% too narrow, by our tests.", "With spin–orbit coupling a gap in r²SCAN+rVV10 is usually too narrow, so it needn't be nearer the real one than the gap without."], "values": {"net_doping_per_cm3": [1e+18, 1e+19, 1e+20, 1e+21], "seebeck_coefficient_microvolt_per_K": {"300 K": [462, 271, 123, 47], "600 K": [589, 393, 213, 87], "900 K": [663, 466, 275, 117]}, "seebeck_coefficient_with_scattering_by_density_of_states_microvolt_per_K": {"300 K": [380, 190, 54, -6], "600 K": [492, 296, 121, 9], "900 K": [563, 366, 178, 32]}, "seebeck_coefficient_by_axis_microvolt_per_K": {"best conducting": {"300 K": [456, 265, 113, 48], "600 K": [578, 382, 203, 86], "900 K": [655, 457, 268, 116]}, "second": {"300 K": [464, 274, 124, 42], "600 K": [585, 388, 206, 77], "900 K": [652, 455, 264, 106]}, "third": {"300 K": [480, 294, 166, 51], "600 K": [640, 444, 260, 103], "900 K": [707, 509, 314, 134]}}, "conductivity_over_relaxation_time_1e18_per_ohm_m_s": {"300 K": [0.043, 0.42, 3.6, 23], "600 K": [0.033, 0.33, 3.0, 21], "900 K": [0.026, 0.26, 2.4, 18]}, "conductivity_over_relaxation_time_by_axis_1e18_per_ohm_m_s": {"best conducting": {"300 K": [0.07, 0.67, 5.5, 30], "600 K": [0.05, 0.49, 4.4, 28], "900 K": [0.037, 0.37, 3.4, 24]}, "second": {"300 K": [0.046, 0.45, 3.9, 23], "600 K": [0.036, 0.35, 3.2, 20], "900 K": [0.027, 0.27, 2.5, 17]}, "third": {"300 K": [0.013, 0.13, 1.3, 15], "600 K": [0.014, 0.14, 1.4, 14], "900 K": [0.014, 0.14, 1.4, 12]}}, "undoped_seebeck_coefficient_microvolt_per_K": {"900 K": -523}, "undoped_seebeck_coefficient_with_scattering_by_density_of_states_microvolt_per_K": {"900 K": -575}, "undoped_seebeck_coefficient_by_axis_microvolt_per_K": {"best conducting": {"900 K": -340}, "second": {"900 K": -508}, "third": {"900 K": -786}}, "undoped_conductivity_over_relaxation_time_1e18_per_ohm_m_s": {"900 K": 7.3e-05}, "undoped_conductivity_over_relaxation_time_by_axis_1e18_per_ohm_m_s": {"best conducting": {"900 K": 8.3e-05}, "second": {"900 K": 7.4e-05}, "third": {"900 K": 6.2e-05}}, "undoped_carriers_of_each_sign_per_cm3": {"900 K": 820000000000000.0}, "fermi_level_below_the_valence_band_top_eV": {"300 K": [-0.07, -0.01, 0.08, 0.26], "600 K": [-0.21, -0.09, 0.04, 0.24], "900 K": [-0.39, -0.21, -0.03, 0.21]}, "conductivity_mass_in_electron_masses": {"300 K": [0.65, 0.67, 0.79, 1.2], "600 K": [0.85, 0.86, 0.93, 1.4], "900 K": [1.1, 1.1, 1.2, 1.6]}, "seebeck_mass_in_electron_masses": {"300 K": [0.78, 0.81, 1.0, 1.6], "600 K": [1.1, 1.1, 1.2, 1.5], "900 K": [1.2, 1.2, 1.3, 1.5]}, "highest_power_factor_over_relaxation_time_1e10_W_per_m_K2_s": {"300 K": 5.6, "600 K": 17, "900 K": 26}, "doping_at_that_power_factor_per_cm3": {"300 K": 2e+20, "600 K": 4e+20, "900 K": 5e+20}, "seebeck_coefficient_at_that_power_factor_microvolt_per_K": {"300 K": 99, "600 K": 125, "900 K": 155}, "with_a_coefficient_of_at_least_100_microvolt_per_K": {"highest_power_factor_over_relaxation_time_1e10_W_per_m_K2_s": {"300 K": 5.6}, "doping_at_that_power_factor_per_cm3": {"300 K": 2e+20}, "seebeck_coefficient_at_that_power_factor_microvolt_per_K": {"300 K": 101}}, "gap_of_these_bands_eV": 1.88}, "structure": {"cell": {"a": 20.69, "b": 4.741, "c": 9.51, "beta": 103.29}, "sites": [["Ba", "4i", 0.1621, 0, 0.0928], ["Ba", "4i", 0.1635, 0, 0.5714], ["Ba", "4i", 0.4968, 0, 0.7406], ["Te", "4i", 0.3336, 0, 0.1673], ["Se", "2a", 0, 0, 0], ["Se", "4i", 0.3327, 0, 0.6639], ["S", "2c", 0, 0, 0.5]], "relaxed_in": "r²SCAN+rVV10", "starting_structure": "a calculated one from the Alexandria database"}, "ground_state": {"method": "r²SCAN+rVV10", "program": "dft", "energy_above_hull_meV_per_atom": 27, "magnetic_order": "none"}, "notes_on_the_results": {"notes": ["The bands have a gap of 1.88 eV, against a gap of 2.06 eV without spin–orbit coupling.", "Within 0.3 eV of their top, the valence bands have maxima at Γ (one valley), at Γ (one valley, 0.10 eV lower), at the zone-boundary point k = (1, 0, 0) (one valley, 0.21 eV lower) and at Γ (one valley, 0.24 eV lower). Here k is in the reciprocal axes of the conventional cell. Valleys with a barrier of under 15 meV between them count as one. Where two bands cross, the interpolation can make the crossing look like a valley.", "The sums count the calculated bands' states within 1.2 eV of the band edges, with BoltzTraP2's limit on the Fermi function's argument (fd._FD_XMAX) set to 60. For the second set, our script finds the mean squared velocity at each energy in bins of 0.005 meV, on up to eight randomly shifted k-meshes.", "BoltzTraP2 interpolated the bands from 1,409 k-points that symmetry leaves distinct, and misses further points near the edges by about 1 meV. The crystal's lattice planes lie up to 10.1 Å apart, so each k-point near a band edge was put on a line of 16 across the zone, at right angles to those planes. As a check, the sums were repeated with lines of half as many, and with a Fourier series that is smoother from one line to the next, each time with other random shifts. That changes the given tables of Seebeck coefficients and conductivities by 4% or less, with a coefficient's size taken as at least 86 μV/K and at most 500.", "The undoped values hang on the gap, and the coefficient above all on the assumption that electrons and holes have the same relaxation time. At 900 K they hold only for a perfect crystal, since a real one's defects can outnumber so few carriers. At 300 and 600 K so few carriers cross the gap that they aren't given.", "The highest power factor is sought among the dopings of 10¹⁷ to 10²¹ per cm³ that give the coefficient the carriers' own sign, and leave the Fermi level within 0.5 eV of the gap. At 300 K its coefficient is under 100 μV/K in size, so the carriers' own conduction of heat would leave a poor thermoelectric."]}, "run_times": {"this_property": ["r²SCAN single point, 2 runs (12 atoms): 11 s (24 k-points) and 32 s (96 k-points) on 4 vCPUs (AMD EPYC).", "r²SCAN single point with band energies, 2 runs (12 atoms, 24 k-points): 7 s (bands at 45 k-points) and 14 s (bands at 74 k-points) on 16 vCPUs (AMD EPYC).", "r²SCAN single point with band energies (12 atoms, 24 k-points, bands at 11 k-points): 19 s on 4 vCPUs (AMD EPYC).", "r²SCAN+SOC single point with band energies, 4 runs (12 atoms, 24 k-points): from 13 s (bands at 8 k-points) to 1.9 min (bands at 256 k-points) on 16 vCPUs (AMD EPYC), summing to 3.6 min.", "r²SCAN+SOC single point with band energies, 5 runs (12 atoms, 24 k-points): from 1.9 min to 8.5 min (both of those: bands at 200 k-points) on 16 vCPUs (Intel Xeon), summing to 24 min.", "BoltzTraP2, band interpolation and Boltzmann transport, 3 runs (12 atoms, 13 bands): from 33 s to 57 s (both of those: 1,409 irreducible k-points) on 4 vCPUs, summing to 2.1 min.", "BoltzTraP2, band interpolation and search for valleys (12 atoms, 13 bands, 414 irreducible k-points): 9 s on 4 vCPUs (AMD EPYC).", "Together these used 7.6 vCPU-hours."]}}